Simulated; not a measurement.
{"material": "amorphous Sn₆₂Zn₃₈ oxide", "family": "amorphous oxide semiconductors", "design": {"base": "Zn", "second": "Sn", "second_percent": 62, "third": null, "third_percent": 0, "fourth": null, "fourth_percent": 0}, "nominal_atomic_percent": {"O": 61.83, "Sn": 23.66, "Zn": 14.5}, "method": "One cell of this glass, which learned potentials quenched from the melt and DFT then relaxed. One cell's values scatter about the glass's. Springs kept the hot anions from pairing. So fast a quench leaves more disorder than a real glass has, and the composition may really crystallise or unmix. VASP then calculated the cells in r²SCAN+rVV10 at one k-point, without spin. A cell counts as relaxed if no force is over 0.15 eV/Å. A learned potential proposes how the ions follow a strain or a field, and directions in which it slides are pinned. That can leave one cell's modulus a fifth too high. The moduli are Voigt's averages, an upper bound. Neighbours are counted within 1.32 times the cation's usual distance to its three nearest anions, and their means are over the cations. The mean bond length averages each kind of bond's median. The formation energy is from the elements' crystals and molecules, whose runs had their own cutoff and k-meshes, with no correction. The electrons' responses are plain r²SCAN's. The spectrum is of independent electrons on a finer mesh, with the empty bands raised by HSE06's shift. Tauc's line is fitted where α is 30,000 to 200,000 per cm, and no gap is given where it ends well below the cells' lowest transitions. The index is at 633 nm, from ε∞ in a finite field, with that spectrum's dispersion.", "check_against_measurements": {"summary": "Against measurements on dense films and bulk glasses of oxides and oxynitrides, this method's mean error, and its root-mean-square error in a change, were: density 1% low and 5% (45 cases); Young's modulus 18% low and 21% (29 cases); index 1% high and 3% (34 cases); dielectric constant κ 3% low and 37% (76 cases); Tauc gap 13% low and 23% (31 cases, and 1 with no value). Over amorphous materials of all sorts, they were 1% high and 2% for 50 bond lengths, and 1% high and 13% for 53 coordination numbers. No formation energy or thermal conductivity was compared.", "properties": {"density": {"bar": "met", "least_change_taken_as_resolved": "12%"}, "Young's modulus": {"bar": "missed, with an error in a change of 21% (23% among films), against a bar of 11% and 64% for predicting no change", "least_change_taken_as_resolved": "26%"}, "refractive index": {"bar": "missed, with an error in a change of 4.1% among films, against a bar of 3.5% and 19% for predicting no change", "least_change_taken_as_resolved": "7%"}, "dielectric constant κ": {"bar": "missed, with an error in a change of 37% (45% among films), against a bar of 15% and 90% for predicting no change", "least_change_taken_as_resolved": "57%"}, "mean bond length": {"bar": "missed, with an error in a change of 2.7% among films, against a bar of 2% and 22% for predicting no change", "least_change_taken_as_resolved": "4%"}, "mean coordination number": {"bar": "missed, with an error in a change of 13% (15% among films), against a bar of 10% and 69% for predicting no change", "least_change_taken_as_resolved": "17%"}}}, "atoms_in_the_cell": {"O": 62, "Sn": 24, "Zn": 14}, "density_g_per_cm3": 6.3, "youngs_modulus_gpa": 102.054, "mean_coordination": 5.237, "mean_bond_length_angstrom": 2.047, "formation_energy_ev_per_atom": -1.703, "bulk_modulus_gpa": 113.472, "shear_modulus_gpa": 37.795, "failures": [], "structure_from_the_learned_potential": {"cubic_cell_side_angstrom": 10.815, "positions_angstrom": {"O": [[4.776, 1.099, 1.821], [8.284, 3.777, 10.057], [2.992, 4.644, 7.697], [7.914, 0.213, 5.914], [8.239, 9.129, 10.206], [8.447, 10.606, 3.103], [10.699, 9.892, 8.106], [5.969, 4.534, 1.195], [8.319, 7.944, 4.086], [5.608, 6.478, 3.29], [2.71, 1.942, 8.492], [1.283, 3.528, 5.536], [4.841, 10.116, 10.537], [6.648, 6.634, 10.107], [10.526, 9.718, 0.608], [4.149, 7.573, 8.67], [4.737, 10.806, 7.129], [7.122, 2.521, 3.163], [8.027, 5.899, 7.964], [0.042, 5.426, 4.056], [2.471, 0.158, 0.7], [7.535, 0.79, 0.676], [10.778, 5.821, 7.073], [4.282, 2.205, 5.517], [0.14, 8.567, 5.342], [0.277, 1.234, 9.645], [9.582, 5.782, 0.067], [2.878, 2.711, 0.207], [3.297, 8.188, 0.784], [1.634, 7.673, 7.875], [5.746, 4.398, 8.236], [3.066, 5.595, 5.244], [9.747, 2.67, 4.596], [1.964, 2.244, 3.284], [6.952, 2.434, 6.929], [5.588, 0.421, 4.167], [4.298, 3.613, 3.08], [3.105, 10.501, 3.427], [9.803, 7.386, 9.071], [10.784, 7.458, 2.219], [1.099, 7.284, 10.681], [8.219, 7.211, 1.577], [8.385, 5.367, 5.304], [8.272, 4.811, 2.562], [0.247, 10.74, 3.859], [5.833, 9.462, 2.22], [10.694, 1.495, 6.78], [0.387, 3.998, 9.515], [5.789, 4.572, 5.293], [3.465, 5.243, 10.341], [9.136, 3.647, 7.317], [2.643, 7.874, 3.449], [5.533, 1.53, 9.5], [1.921, 0.301, 5.954], [2.695, 10.121, 8.876], [10.301, 2.042, 1.521], [3.341, 8.535, 5.779], [6.401, 9.238, 8.403], [8.31, 0.864, 8.956], [2.318, 5.179, 2.131], [5.7, 7.536, 6.037], [8.588, 8.315, 6.94]], "Sn": [[9.749, 5.198, 8.875], [10.581, 8.092, 7.259], [2.374, 3.826, 9.37], [3.656, 0.93, 10.021], [1.9, 7.026, 1.746], [9.365, 6.438, 3.257], [0.719, 1.657, 4.86], [8.778, 1.514, 7.151], [4.732, 8.877, 7.274], [3.98, 9.941, 1.629], [3.919, 1.649, 3.598], [6.177, 4.345, 3.262], [7.656, 5.388, 0.56], [6.734, 0.578, 2.476], [1.83, 9.492, 4.659], [4.223, 7.063, 4.62], [7.724, 7.788, 8.774], [6.731, 10.672, 9.939], [5.918, 1.005, 5.985], [1.268, 0.547, 7.965], [10.227, 4.392, 5.66], [7.136, 4.488, 6.772], [9.886, 7.86, 0.355], [2.515, 8.248, 9.628]], "Zn": [[2.039, 6.065, 6.903], [9.826, 10.55, 9.794], [7.591, 7.225, 5.711], [9.123, 9.789, 4.72], [4.972, 5.855, 9.297], [9.924, 2.557, 10.447], [6.592, 3.059, 9.407], [10.008, 0.058, 2.039], [1.464, 1.726, 1.348], [6.828, 7.99, 2.688], [1.984, 4.458, 3.876], [3.98, 3.955, 6.204], [9.018, 2.842, 2.795], [3.863, 4.262, 1.207]]}}, "structure_relaxed_by_dft": {"cubic_cell_side_angstrom": 10.783, "positions_angstrom": {"O": [[4.748, 1.101, 1.806], [8.26, 3.773, 10.025], [2.98, 4.632, 7.68], [7.89, 0.196, 5.917], [8.209, 9.118, 10.184], [8.405, 10.583, 3.103], [10.675, 9.862, 8.078], [5.944, 4.508, 1.183], [8.301, 7.933, 4.078], [5.597, 6.461, 3.272], [2.716, 1.938, 8.452], [1.292, 3.51, 5.531], [4.843, 10.079, 10.501], [6.636, 6.614, 10.077], [10.507, 9.683, 0.623], [4.15, 7.541, 8.646], [4.713, 0.017, 7.116], [7.087, 2.511, 3.191], [7.991, 5.894, 7.93], [0.054, 5.396, 4.038], [2.454, 0.135, 0.668], [7.506, 0.826, 0.677], [10.742, 5.809, 7.059], [4.267, 2.202, 5.495], [0.145, 8.51, 5.318], [0.314, 1.226, 9.635], [9.568, 5.754, 0.083], [2.887, 2.696, 0.201], [3.295, 8.141, 0.778], [1.635, 7.647, 7.855], [5.72, 4.384, 8.202], [3.053, 5.581, 5.221], [9.704, 2.657, 4.602], [1.938, 2.229, 3.258], [6.942, 2.441, 6.873], [5.556, 0.39, 4.157], [4.268, 3.605, 3.08], [3.076, 10.464, 3.4], [9.76, 7.366, 9.056], [10.758, 7.431, 2.228], [1.086, 7.249, 10.645], [8.196, 7.189, 1.576], [8.37, 5.362, 5.275], [8.245, 4.789, 2.556], [0.22, 10.699, 3.86], [5.809, 9.437, 2.21], [10.676, 1.503, 6.771], [0.38, 3.979, 9.479], [5.769, 4.581, 5.276], [3.428, 5.255, 10.31], [9.111, 3.646, 7.303], [2.647, 7.847, 3.421], [5.524, 1.527, 9.447], [1.921, 0.291, 5.929], [2.718, 10.066, 8.823], [10.259, 2.033, 1.513], [3.324, 8.524, 5.758], [6.38, 9.23, 8.359], [8.308, 0.895, 8.944], [2.283, 5.129, 2.097], [5.673, 7.52, 6.034], [8.568, 8.313, 6.92]], "Sn": [[9.711, 5.182, 8.854], [10.552, 8.057, 7.239], [2.359, 3.813, 9.344], [3.659, 0.924, 9.981], [1.895, 6.978, 1.734], [9.336, 6.416, 3.267], [0.717, 1.648, 4.848], [8.759, 1.518, 7.126], [4.688, 8.872, 7.265], [3.958, 9.895, 1.615], [3.89, 1.639, 3.584], [6.149, 4.332, 3.256], [7.635, 5.37, 0.566], [6.7, 0.585, 2.469], [1.814, 9.452, 4.636], [4.215, 7.048, 4.607], [7.693, 7.779, 8.744], [6.726, 10.651, 9.907], [5.901, 1.006, 5.959], [1.282, 0.543, 7.939], [10.21, 4.38, 5.65], [7.114, 4.488, 6.746], [9.858, 7.831, 0.366], [2.517, 8.204, 9.604]], "Zn": [[2.038, 6.049, 6.872], [9.818, 10.509, 9.771], [7.558, 7.227, 5.7], [9.101, 9.761, 4.717], [4.956, 5.831, 9.275], [9.858, 2.52, 10.404], [6.571, 3.059, 9.385], [9.96, 0.059, 2.035], [1.444, 1.708, 1.308], [6.813, 7.979, 2.682], [1.998, 4.416, 3.852], [3.969, 3.942, 6.2], [8.99, 2.832, 2.792], [3.858, 4.242, 1.196]]}}, "run_times": ["melt and quench on the learned potential PET-MAD-S 1.6, 5 runs (100 to 102 atoms): 2,978 to 4,493 s each on 16 vCPUs (AMD EPYC, Intel Xeon).", "r²SCAN+rVV10 relaxation in VASP, 6 runs (100 to 102 atoms): 742 to 2,107 s each on 16 vCPUs (AMD EPYC, Intel Xeon).", "r²SCAN response to a field in VASP, 4 runs (100 to 102 atoms): 1,697 to 2,863 s each on 16 vCPUs (AMD EPYC, Intel Xeon).", "r²SCAN+rVV10 force constants in VASP, 4 runs (100 to 102 atoms): 1,264 to 2,058 s each on 16 vCPUs (AMD EPYC).", "r²SCAN+rVV10 elastic constants in VASP, 6 runs (100 to 102 atoms): 2,138 to 6,429 s each on 16 vCPUs (AMD EPYC, Intel Xeon).", "HSE06 levels in VASP, 4 runs (100 to 102 atoms): 257 to 488 s each on 16 vCPUs (AMD EPYC, Intel Xeon).", "r²SCAN optical spectrum in VASP, 4 runs (100 to 102 atoms): 1,236 to 1,527 s each on 16 vCPUs (AMD EPYC, Intel Xeon).", "melt and quench on the learned potential PET-MAD-S 1.6 (with VASP's single points, to correct its pressure) (100 atoms): 3,223 s on 16 vCPUs (AMD EPYC)."]}